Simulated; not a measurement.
{"formula": "Sr3BiV3O12", "space_group": "C2/m", "property": "effective masses", "method": {"name": "r²SCAN without spin–orbit coupling or phonons, as the bare bands' conductivity masses, averaged over each edge's carriers at 300 K", "program": "The DFT code and BoltzTraP2 26.3.1"}, "notes": ["A carrier's mass is the harmonic mean over directions.", "The distance to the next band is the least at one k-point, among the states within 0.1 eV of the edge.", "Spin–orbit coupling on its heavy atoms can change the masses markedly.", "Coordinates of k are in the reciprocal axes of the conventional cell.", "The remaining notes are on the crystal's structure and ground state.", "With spin–orbit coupling a gap in r²SCAN is usually too narrow, so it needn't be nearer the real one than the gap without."], "caution": "Some of these results are doubtful; see the notes after them.", "structure": {"cell": {"a": 9.83, "b": 16.88, "c": 7.329, "beta": 117.1}, "sites": [["Sr", "4i", 0.194, 0, 0.6216], ["Sr", "8j", 0.2074, 0.3431, 0.5978], ["Bi", "4g", 0, 0.3163, 0], ["V", "4i", 0.396, 0, 0.2099], ["V", "8j", 0.0892, 0.168, 0.7855], ["O", "4i", 0.2595, 0, 0.9736], ["O", "4i", 0.3185, 0, 0.3772], ["O", "8j", 0.0225, 0.2511, 0.3201], ["O", "8j", 0.0005, 0.4127, 0.2418], ["O", "8j", 0.0274, 0.0896, 0.3163], ["O", "8j", 0.1582, 0.1842, 0.0411], ["O", "8j", 0.2415, 0.16, 0.7267]], "relaxed_in": "r²SCAN", "starting_structure": "a calculated one from the Materials Project"}, "values": {"electron_mass_mₑ": 3.2, "electron_masses_by_direction_mₑ": {"at 3° from a": 2.2, "along b": 3.1, "at 3° from the normal to the ab plane": 6.8}, "electron_density_of_states_mass_mₑ": 3.3, "effective_density_of_conduction_states_at_300_K_per_cm3": 1.5e+20, "conduction_bottom_at": "zone-boundary point k = (0, 0, 0.5)", "distance_to_the_next_conduction_band_eV": 0.0, "hole_mass_mₑ": 3.2, "hole_masses_by_direction_mₑ": {"normal to the ab plane": 1.7, "along b": 5.1, "along a": 6.1}, "hole_density_of_states_mass_mₑ": 4.5, "effective_density_of_valence_states_at_300_K_per_cm3": 2.4e+20, "valence_top_at": "near k = (0.73, 0, −0.4)", "distance_to_the_next_valence_band_eV": 0.01}, "ground_state": {"method": "r²SCAN", "program": "dft", "energy_above_hull_meV_per_atom": 77, "magnetic_order": "none"}, "notes_on_the_results": {"notes": ["HSE06 puts the valence top at zone-boundary point k = (0, 1, 0.5), so the holes' masses may differ from these.", "The remaining notes are on the crystal's structure and ground state.", "The ground state's band edges weren't searched for again with spin–orbit coupling, so its gap with that may be too wide.", "Without spin–orbit coupling, a wide gap in r²SCAN of an oxide of Bi is typically within about 10% of the measured edge of absorption."], "on_the_method": {"known_error": "We have no test on bands as narrow as its electrons' and holes', whose masses depend strongly on the functional, and whose real carriers often hop as small polarons."}}, "run_times": {"this_property": ["r²SCAN single point with band energies, 6 runs (38 atoms, 24 k-points): from 9 s (bands at 1 k-point) to 3.9 min (bands at 320 k-points) on 16 vCPUs, summing to 8.9 min.", "BoltzTraP2, band interpolation and Boltzmann transport (38 atoms, 14 bands, 499 irreducible k-points): 8 s on 4 vCPUs (AMD EPYC).", "Together these used 2.4 vCPU-hours."]}}